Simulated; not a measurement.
{"formula": "Sc8Te", "space_group": "P-62m", "property": "electron–phonon coupling and superconductivity", "method": {"name": "Harmonic phonons and their coupling to the electrons by linear response in r²SCAN, without spin–orbit coupling, and then the isotropic Eliashberg equations, with an assumed μ* of 0.13, the conventional value (arXiv:cond-mat/9604124), which we take at the phonons' root mean square energy", "program": "dft", "known_error": "In our tests on 39 superconductors it gave 0.3 to 5.5 times the measured transition temperature, and typically 1.3 times, on 20 its λ was typically 1.5 times the value inferred from experiment, and a few metals that hardly superconduct, or don't, got transitions of up to 12 K."}, "notes": ["The mesh of phonons stands for a supercell 14 Å wide. The electrons' smearing of 0.4 eV, with which the phonons were calculated, can hide a weak charge-density wave. For the sums over the Fermi surface, the phonons and their coupling were interpolated onto a much denser mesh.", "Spin fluctuations are left out, and if they are strong here they would lower the transition, or remove it.", "A transition temperature of zero means that none was found down to 0.1 K.", "Our own script gets the gap at 0 K, which is Δ and not 2Δ, from the isotropic transition by Mitrović's fit, the coherence length from that gap, and the penetration depth from λ and the plasma energy, as means over directions for a crystal without defects."], "caution": "Some of these results are doubtful; see the notes after them.", "structure": {"cell": {"a": 8.477, "c": 3.535}, "sites": [["Sc", "2c", "1/3", "2/3", 0], ["Sc", "3f", 0.2801, 0, 0], ["Sc", "3g", 0.6141, 0, 0.5], ["Te", "1b", 0, 0, 0.5]], "relaxed_in": "r²SCAN", "starting_structure": "a guess, made by putting other elements into another crystal's structure, and relaxing or resizing it with learned potentials"}, "values": {"electron_phonon_coupling_lambda": 0.38, "lambda_by_the_element_that_moves": {"Sc": 0.33, "Te": 0.05}, "three_lowest_branches_share_of_lambda_percent": 25, "most_strongly_coupled_share_of_the_zone_that_gives_half_of_lambda_percent": 42, "superconducting_temperature_K": 0.18, "superconducting_temperature_at_other_mu_star_K": {"0.10": 0.48, "0.16": 0}, "superconducting_temperature_anisotropic_K": 0.29, "superconducting_temperature_by_mcmillans_formula_K": 0.2, "superconducting_temperature_by_allen_and_dynes_formula_K": 0.21, "superconducting_gap_meV": 0.027, "london_penetration_depth_nm": 97, "coherence_length_nm": 1300, "sommerfeld_coefficient_with_phonon_enhancement_mJ_per_K2_per_mol_of_formula_units": 30, "states_of_both_spins_at_fermi_level_per_eV_per_atom": 1.03, "plasma_energy_eV": 2.4, "root_mean_square_fermi_speed_1e6_m_per_s": 0.23, "coupling_weighted_logarithmic_mean_phonon_energy_meV": 16, "coupling_weighted_root_mean_square_phonon_energy_meV": 18, "lambda_times_mean_square_phonon_energy_meV2": 130, "phonon_energy_below_which_half_of_lambda_lies_meV": 16, "highest_phonon_energy_meV": 32}, "ground_state": {"method": "r²SCAN", "program": "dft", "energy_above_hull_meV_per_atom": 12, "magnetic_order": "none"}, "notes_on_the_results": {"notes": ["The anisotropic transition temperature is from equations that let the gap vary over the Fermi surface, and follow the density of states away from the Fermi level. At a quarter of that temperature, the middle 90% of the states at the Fermi level have gaps of 0.027 to 0.058 meV, a spread of 78% of their mean. With a transition under 1 K, that spread is unsure, and isn't among the values.", "With an eighth of the points on the mesh for the Fermi surface, λ comes out within 1%, and the transition within 0.1 K. The density of states on the mesh for the Fermi surface is 4% above the converged one, so λ is probably about as much too high. The figure that is given for the states at the Fermi level is the converged one, and not the mesh's. The phonons' own mesh wasn't refined."]}, "run_times": {"this_property": ["r²SCAN single point, 2 runs (9 atoms): 10 s (63 k-points) and 26 s (504 k-points) on 4 vCPUs (AMD EPYC).", "r²SCAN relaxation (9 atoms, 275 k-points, 2 steps): 9 s on 16 vCPUs (AMD EPYC).", "r²SCAN DFPT electron–phonon coupling with its ground state, Boltzmann resistivity and Eliashberg equations (9 atoms, 128 k-points, 16-point q-mesh, 3,456-point fine k- and q-mesh): 8.6 min on 60 vCPUs (Intel Xeon).", "Together these used 8.7 vCPU-hours."]}}